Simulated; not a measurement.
{"formula": "BaLa2In2O7", "space_group": "P4_2/mnm", "property": "point defect", "of": {"defect": "K on Ba's site"}, "method": {"name": "HSE06 supercell at one k-point, with the atoms held where r²SCAN left them after a search in PBEsol, and corrected for its size", "program": "VASP 6.6.1, with our DFT code for the band gap and the permittivities, and pydefect 0.10.1 for the correction", "known_error": "Only two deep acceptors' levels were checked, which were 0.06 and 0.13 eV deeper than measured; it binds localised holes less deeply than our study in r²SCAN, by up to 2 eV in the widest gaps."}, "notes": ["Charges from +1 to −1 were calculated, in a supercell of 96 atoms whose images lie 8.4 Å apart. There, at one mean-value k-point, away from Γ, VASP relaxed ten defect structures with PBEsol, and then, with r²SCAN, the best at each charge that the defect held. A relaxation stops, often at its first step in the second functional, once it is predicted to gain under 4 meV more in the first or 8 meV in the second, and that gain is counted. One that runs out of steps may have up to 50 meV left. The size correction (after Kumagai and Oba) uses a static permittivity of 22.", "This K has no valence electron left to give once the defect's charge is −1, so at +1 the further holes are on the host's atoms. Only the nearest neighbours are listed, so longer bonds may be left out.", "The remaining notes are on the crystal's structure and ground state.", "The gap in r²SCAN is typically 20 to 30% too narrow, by our tests."], "caution": "Some of these results are doubtful; see the notes after them.", "structure": {"cell": {"a": 5.942, "c": 20.798}, "sites": [["Ba", "4f", 0.2421, 0.2421, 0], ["La", "8j", 0.2257, 0.2257, 0.1846], ["In", "8j", 0.2424, 0.2424, 0.3989], ["O", "4e", 0, 0, 0.0914], ["O", "4e", 0, 0, 0.3679], ["O", "4g", 0.2969, 0.7031, 0], ["O", "8h", 0, 0.5, 0.1131], ["O", "8j", 0.3136, 0.3136, 0.29]], "relaxed_in": "r²SCAN", "starting_structure": "a measured one from the Crystallography Open Database"}, "values": {"host_band_gap_eV": 4.08, "stable_charges": null, "transition_levels": [{"charges": "+1/-1", "above_valence_band_eV": null, "below_conduction_band_eV": null}]}, "ground_state": {"method": "r²SCAN", "program": "our DFT code", "energy_above_hull_meV_per_atom": 0, "magnetic_order": "none"}, "notes_on_the_results": {"notes": ["VASP then ran HSE06 on three of the defect's structures and on the perfect cell, with the atoms held. Those are the states that were stable in r²SCAN or might become so, and the hybrid hasn't tested any other charge. The valence-band top is the perfect cell's highest level, moved by r²SCAN's step from its k-point to the true top, and the gap of 4.1 eV is HSE06's by our DFT code.", "As the Fermi level rises through the gap, the defect's charge seems to go from +1 to −1. (+1/−1) isn't settled: at a charge of 0, the study in r²SCAN, with self-interaction taken out, traps its hole, and the hybrid binds it less than that study does, and by under 0.6 eV if at all, on a structure from that study. Whatever that state's energy, the charges +1 and −1 cross 0.27 eV above the valence-band top and 3.81 eV below the conduction-band bottom, so the acceptor level is at least that deep. The charge of +1 may not be stable at all, since the state at a charge of 0 may lie lower.", "Counting from the valence-band top, the study from r²SCAN's energies, in the same gap, has (0/−1) at 0.60 eV. That study's energy at a charge of 0 isn't plain r²SCAN's, whose self-interaction tends to spread a carrier. The trapped hole's energy is taken from its orbital, as calculated in the same structure without that carrier.", "At a charge of −1, it has 12 O at 2.90 to 3.52 Å, where Ba had 12 O at 2.76 to 3.50 Å. At a charge of +1, it has 10 O at 2.58 to 3.21 Å, where Ba had 10 O at 2.76 to 3.22 Å, and lies 0.3 Å off the site, and 2 O atoms have moved 1.0 Å off their sites, and two O have formed a bond of 1.54 Å.", "With self-interaction taken out, the study in r²SCAN traps a hole 0.60 eV from the valence-band top, at a charge of 0. Methods can differ by half an eV or more on such a carrier, even on one structure.", "These further numbers aren't settled. A state at a charge of 0 isn't counted, since a carrier is bound less than in r²SCAN with its self-interaction taken out. If it is counted, then by HSE06's own states, at +1, 0 and −1, the metastable (0/−1) lies 0.23 eV above the valence-band top.", "No starting structure put a second hole into the first one's distortion, so a state with two may lie lower than any here, which would deepen its level or add one.", "HSE06 often makes so wide a gap too narrow, by a few tenths of an eV or, in the widest, by over 2 eV, so levels may lie further from one edge or both than is given, and one just inside the true gap may be missed."]}, "run_times": {"this_property": ["Our DFT code, r²SCAN single point (48 atoms, 16 k-points): 24 s on 4 vCPUs (AMD EPYC).", "Our DFT code, HSE06 single point with band energies (48 atoms, 16 k-points, bands at 1 k-point): 5.1 min on 32 vCPUs (AMD EPYC).", "Our DFT code, r²SCAN single point with band energies (48 atoms, 36 k-points, bands at 4 k-points): 16 s on 16 vCPUs (AMD EPYC).", "Our DFT code, r²SCAN DFPT Γ-point phonons, permittivity and Born charges with their ground state (48 atoms, 16 k-points, further k-points of its own for the field's response): 3.8 min on 16 vCPUs (AMD EPYC).", "pydefect, finite-size charge corrections, 20 runs: 2 to 7 s each on 4 vCPUs, summing to 63 s.", "Its runs, timed or not, include those on the perfect crystal, and the semilocal search for the defect's structures."]}}